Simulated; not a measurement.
{"formula": "Ca2PdSi3", "space_group": "P6/mmm", "property": "relaxed structure and formation energy", "method": {"name": "r²SCAN", "program": "dft", "known_error": "On alloys and other crystals with few anions or none in our tests, it missed measured formation enthalpies by 0.05 eV per atom and volumes by 1.5% on average. Its competing phases and elements may have used any of our builds. Put on one zero, their energies agreed within 0.13 meV per atom in nine of ten, but about one magnetic run in fifty ended in another state."}, "notes": ["A learned potential took the relaxation's first steps, and DFT finished it. No distortion of lower symmetry was looked for, except any that an order of spins or orbitals brings, so the crystal may be unstable against one.", "The hull is built from a list of measured and predicted phases of these elements, in the same method. Most of those were relaxed by a learned potential and then loosely by DFT, which in a few left the potential's cell as it was.", "In our tests the cohesive energies of 22 transition metals missed by 0.4 eV per atom on average, and a compound carries its elements' errors in proportion.", "The states at the Fermi level are averaged over about 0.1 eV.", "A label such as Ca1 counts that element's sites, in the structure's order.", "The formation energy is relative to fcc Ca, fcc Pd (ferromagnetic in r²SCAN, unlike the real metal; the moments lower that metal by about 10 meV per Pd atom) and diamond Si."], "structure": {"cell": {"a": 8.225, "c": 4.218}, "sites": [["Ca", "1a", 0, 0, 0], ["Ca", "3f", 0.5, 0, 0], ["Pd", "2d", "1/3", "2/3", 0.5], ["Si", "6m", 0.1651, 0.3302, 0.5]], "relaxed_in": "r²SCAN", "before_relaxation": {"source": "a guess, made by putting other elements into another crystal's structure, and relaxing or resizing it with learned potentials", "space_group": "P6/mmm", "cell": {"a": 8.22, "c": 4.246}, "sites": [["Ca", "1a", 0, 0, 0], ["Ca", "3f", 0.5, 0, 0], ["Pd", "2d", "1/3", "2/3", 0.5], ["Si", "6m", 0.1649, 0.3298, 0.5]]}}, "values": {"formation_energy_eV_per_atom": -0.733, "energy_above_hull_meV_per_atom": 0, "cohesive_energy_eV_per_atom": 4.44, "band_gap_eV": 0.0, "states_at_fermi_level_per_eV_per_atom": 0.23, "unenhanced_sommerfeld_coefficient_mJ_per_K2_per_mol_of_atoms": 0.54, "density_g_per_cm3": 3.64, "volume_Å3_per_atom": 20.59, "magnetic_order": "none", "dimensions_of_bonding": 3, "is_polar": false, "nearest_neighbours_Å": {"Si–Si": 2.35, "Pd–Si": 2.4, "Ca–Si": 3.16, "Ca–Pd": 3.18}, "neighbours": {"Ca1": "12 Si at 3.16 Å", "Ca2": "4 Pd at 3.18 Å and 8 Si at 3.18 Å", "Pd": "3 Si at 2.40 Å and 6 Ca at 3.18 Å", "Si": "2 Si at 2.35 Å, 1 Pd at 2.40 Å and 6 Ca (2 at 3.16 and 4 at 3.18 Å)"}, "lowest_mixture_of_other_formulas": [{"formula": "Ca3Si4", "space_group": "P6_3/m", "share_of_atoms": 0.583, "formation_energy_eV_per_atom": -0.534, "structure_is_from": "the Materials Project"}, {"formula": "CaPd2Si2", "space_group": "I4/mmm", "share_of_atoms": 0.417, "formation_energy_eV_per_atom": -0.815, "structure_is_from": "the Materials Project"}], "energy_above_that_mixture_meV_per_atom": -82}, "notes_on_the_results": {"notes": ["Another structure of this formula, one from OQMD in space group Fmmm, lies 13 meV per atom above the crystal.", "The relaxed crystal is itself among the listed phases, one built by analogy with a form of Ca₂PdGe₃.", "No moments survive from a start with parallel spins.", "Its electrons could fill whole bands, but these overlap the next by at least 1.97 eV."]}, "run_times": {"relaxation_and_ground_state": ["The learned potential PET-MAD, first guess at the structure, which DFT may not use (12 atoms): 15 s on 4 vCPUs (AMD EPYC).", "r²SCAN single point, 4 runs (12 atoms): from 12 s (225 k-points, light settings) to 20 s (225 k-points, spin-polarised, light settings) on 4 vCPUs (AMD EPYC), summing to 65 s.", "r²SCAN relaxation (12 atoms, 225 k-points, 5 steps): 9 s on 16 vCPUs (AMD EPYC).", "r²SCAN single point with band energies (12 atoms, 250 k-points, bands at 98 k-points): 10 s on 16 vCPUs (AMD EPYC).", "Together these used 10 vCPU-minutes."]}}